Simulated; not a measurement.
{"formula": "MnPtSe4", "space_group": "C2/m", "property": "magnetic ground state among collinear orders", "method": {"name": "r²SCAN+rVV10", "program": "dft", "known_error": "On metals of V to Ni other than oxides and halides in our tests, it told rightly whether a magnet has a net moment or is an antiferromagnet in 82 of 96, made strong magnets' net moments 14% too large on average, and gave moments to 13 of 22 that have no magnetic order. Its competing phases and elements may have used one too. Put on one zero, their energies agreed within 0.13 meV per atom in nine of ten, but about one magnetic run in fifty ended in another state."}, "notes": ["The moments are spins alone, and a site's is that within a sphere whose radius is about 0.4 of its atom's shortest bond.", "A label such as Se1 counts that element's sites, in the structure's order.", "The values with spin–orbit coupling rest on a further run, with no atom moved and the spins started along c. All the others leave it out.", "Without a U, r²SCAN+rVV10 can turn an insulating sulfide or selenide with moments into a metal, as r²SCAN did GaV₄S₈ in our tests, though most such metals had no gap in HSE06 either.", "r²SCAN+rVV10 can give a metal moments that are too large, or that the real one lacks, and can choose the wrong order."], "caution": "Some of these results are doubtful; see the notes after them.", "structure": {"cell": {"a": 12.758, "b": 3.653, "c": 6.301, "beta": 119.75}, "sites": [["Mn", "2a", 0, 0, 0], ["Pt", "2d", 0, 0.5, 0.5], ["Se", "4i", 0.1217, 0, 0.4539], ["Se", "4i", 0.3768, 0, 0.0399]], "relaxed_in": "r²SCAN+rVV10", "starting_structure": "a calculated one from the Alexandria database"}, "values": {"magnetic_order": "antiferromagnetic", "kind_of_order_is_decided_in_this_method": true, "net_moment_μB_per_formula_unit": 0.0, "site_moments_μB": {"Mn": [3.31, -3.31], "Se1": [0.09, -0.09], "Se2": [0.15, -0.15]}, "with_spin_orbit": {"sizes_of_spin_moments_μB": {"Mn": 3.3}}, "without_it_on_the_same_k_points": {"sizes_of_spin_moments_μB": {"Mn": 3.3}}, "list_of_orders": [{"order": "the ground state's order (spins opposed in none of the Mn–Mn pairs at 3.66 Å, all at 6.31 Å and half at 6.59 Å)", "energy_meV_per_magnetic_atom": -11.4}, {"order": "parallel spins", "energy_meV_per_magnetic_atom": 0}, {"order": "spins opposed in none of the Mn–Mn pairs at 3.66 Å, none at 6.31 Å and all at 6.59 Å", "energy_meV_per_magnetic_atom": 19.0}, {"order": "spins opposed in half of the Mn–Mn pairs at 3.66 Å, all at 6.31 Å and half at 6.59 Å", "energy_meV_per_magnetic_atom": 22}, {"order": "spins opposed in all of the Mn–Mn pairs at 3.66 Å, all at 6.31 Å and half at 6.59 Å", "energy_meV_per_magnetic_atom": 39}]}, "ground_state": {"method": "r²SCAN+rVV10", "program": "dft", "energy_above_hull_meV_per_atom": 26}, "notes_on_the_results": {"notes": ["By their coarse meshes of k-points, the list's energies can be several meV off.", "Spins are parallel out to 3.65 Å, and opposed in all of the Mn–Mn pairs at 6.30 Å and in half at 6.63 Å. The spins form alternating (001) layers, 5.5 Å apart.", "This is the lowest state found from 11 collinear starts. The list's distances and energies, per Mn, are from rougher runs with fewer k-points, on the structure relaxed from parallel spins. With the two compared states relaxed and with the full k-points, this state lies 12.3 meV per Mn below parallel spins. The list leaves out further states, from +4.5 up."]}}